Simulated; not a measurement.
{"formula": "YTiAs", "space_group": "I4/mmm", "property": "magnetocrystalline anisotropy and orbital moments", "method": {"name": "r²SCAN with spin–orbit coupling, in the projected form, by second variation, summed by tetrahedra, without the spins' canting", "program": "dft", "known_error": "On 20 ferromagnetic metals in our tests, given their measured structures and orders, it had the measured easy direction for 16 and the anisotropy constant within a factor of two for 10, but another order can reverse its sign. r²SCAN has no unique form for spins that can tilt. On 60 random magnets with small cells, in the DFT code but with smearing, older PAW data and coarser k-meshes, the spin–orbit part in its multicollinear form, which we trust less, differed from the projected form's by a median of 21%, and had the other sign for 6."}, "notes": ["In the calculated order, spins are opposed in half of the Ti–Ti pairs at 2.83 Å and in all at 4.01 Å. The real crystal's pattern can be another.", "The anisotropy is for 0 K, and includes the dipolar energy. We haven't tested the orbital moments against measurements.", "The remaining notes are on the crystal's structure and ground state.", "r²SCAN can give a metal moments that are too large, or that the real one lacks, and can choose the wrong order."], "caution": "The crystal's structure or ground state is in some doubt; see the notes after the results.", "structure": {"cell": {"a": 4.007, "c": 15.267}, "sites": [["Y", "4e", 0, 0, 0.1746], ["Ti", "4c", 0, 0.5, 0], ["As", "4e", 0, 0, 0.375]], "relaxed_in": "r²SCAN", "starting_structure": "a calculated one from the Alexandria database"}, "values": {"anisotropy_constant_MJ_per_m3": 0.019, "anisotropy_energy_meV_per_magnetic_atom": 0.0072, "easy_axis": "[1 −1 0]", "hard_axis": "c", "direction_is_clear_of_the_k_point_error": true, "orbital_moments_μB": {"spins along [1 −1 0]": {"Ti": -0.016}, "spins along [110]": {"Ti": -0.022}}}, "ground_state": {"method": "r²SCAN", "program": "dft", "energy_above_hull_meV_per_atom": 88, "magnetic_order": "antiferromagnetic"}, "notes_on_the_results": {"notes": ["Spin–orbit coupling is added to the collinear state by second variation. In r²SCAN the spin moments within atomic spheres are Ti ±1.01 μB.", "The easiest direction is [1 −1 0]. Spins along [110] cost 0.0072 meV per magnetic atom more, and along c, the hardest, 0.0219. The barrier between the first two is K = 0.0188 MJ/m³, to within about 0.0014 from the k-points and how they are summed. The order has less symmetry than the crystal, and this is for the domain whose spins are reversed by the shortest step along [1 −1 1] and kept by that along [111].", "In meV per magnetic atom, the energy along [110] less that along [1 −1 0] is made of −0.0166 from spin–orbit coupling in second variation with smearing, +0.0009 from removing the smearing and +0.0229 from the dipolar fields between the atoms (without a sample's shape). Half the change in each element's spin–orbit energy is Y +0.0016, Ti −0.0111, As −0.0071. That splits what two elements cause together equally between them, and would add up to the first part if second order were exact.", "Orbital moments are means over a site's atoms, projected on orthogonalised (Löwdin) atomic orbitals, in second variation, and positive where parallel to the atom's spin.", "The dipolar part is summed over the spin density of the run without spin–orbit coupling. It leaves out each atom's field on itself, taking an atom to be all the points that lie nearest to it. With touching spheres as the atoms, it would be +0.0244 meV per magnetic atom, in place of +0.0229.", "In its projected form, r²SCAN sees the spin density only along the direction that is being tested, so a tilt of the spins away from that direction has no exchange field. Symmetry lets the spins cant when they lie along some of these directions. The projected form leaves out the energy of that canting, which can exceed the whole anisotropy, and reverse its sign.", "The finest k-mesh has 2,400 points. The directions' energies are summed on it by tetrahedra, which have no smearing but converge more slowly with the k-mesh. The density, the spin and orbital moments and the elements' shares have a Gaussian smearing of 0.1 eV. The PAW data and the cutoff, of 429 eV, are the defaults of the DFT code.", "The remaining notes are on the crystal's structure and ground state.", "In its magnetic order, a distortion strains the crystal by up to 0.3%, which is averaged out in the structure that is given."]}, "run_times": {"this_property": ["r²SCAN single point (12 atoms, 300 k-points, spin-polarised): 30 s on 8 vCPUs (Intel Xeon).", "NumPy and SciPy, dipolar sum over the spin density: 4 s on 8 vCPUs (Intel Xeon).", "r²SCAN single point with force-theorem magnetic anisotropy, continued from the converged state (12 atoms, 300 k-points, 2,400-point k-mesh for the non-self-consistent bands, spin-polarised): 4.7 min on 8 vCPUs (Intel Xeon).", "Together these used 42 vCPU-minutes."]}}